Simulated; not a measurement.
{"formula": "Pd15Bi4Sb", "space_group": "P4/mmm", "property": "orbital make-up of the electronic states", "method": {"name": "r²SCAN, with Löwdin's projections of the states", "program": "our DFT code", "known_error": "In our tests on 61 crystals, our DFT code and VASP agreed within 0.05 eV on a centre and 1 point on a share nine times in ten, but another choice of orbitals often changes a share by 10 to 60% of itself, and typically moves a centre by 0.1 eV, or by 0.3 for an early metal's d and 0.7 for a metal's p."}, "notes": ["Our DFT code projects the states on free atoms' orbitals, made orthogonal by Löwdin's method, and our own script averages over energy, so counts and shares are approximate.", "A shell's centre is the mean energy of the middle 80% of its filled states, over all its element's atoms, and its marks are the means around their 10% and 90% points. Its count includes its share of the bonds, so a formally empty shell has one too.", "Energies are from the Fermi level, and states are counted down to −12 eV, or −17 for Bi 6s, Bi 6p, Sb 5s and Sb 5p. A shell may have gaps between its marks, so its centre is a mean and needn't be a level. Weight in a distant band can pull a mark far out, and the centre too.", "Densities of states are of both spins, and are converged to about 5%, except beside narrow peaks and in dips. Those at the Fermi level are averaged over about 0.1 eV, so beside a steep edge they take in its tail.", "The rest of the states lies in shells that aren't named, such as most elements' outer s, or in no orbital, as between the atoms. Most metals' empty p shells aren't projected on, so their neighbours' counts and shares take in part of that weight.", "These states are calculated without spin–orbit coupling, which would split Bi 6p and Sb 5p."], "values": {"filled_shells": {"Pd 4d": {"electrons_per_atom": 9.3, "centre_eV": -2.96, "lower_mark_eV": -4.8, "upper_mark_eV": -1.3}, "Bi 6s": {"electrons_per_atom": 1.7, "centre_eV": -11.53, "lower_mark_eV": -12.7, "upper_mark_eV": -3.1}, "Bi 6p": {"electrons_per_atom": 3.0, "centre_eV": -4.67, "lower_mark_eV": -6.3, "upper_mark_eV": -1.1}, "Sb 5s": {"electrons_per_atom": 1.6, "centre_eV": -10.19, "lower_mark_eV": -11.5, "upper_mark_eV": -2.1}, "Sb 5p": {"electrons_per_atom": 3.1, "centre_eV": -5.03, "lower_mark_eV": -6.5, "upper_mark_eV": -1.3}}, "states_at_the_fermi_level_per_eV_per_atom": 0.92, "mean_states_per_eV_per_atom_in_ranges_from_the_fermi_level": {"−1.5 to 0 eV": 0.61, "−0.3 to 0 eV": 0.54, "0 to 0.3 eV": 0.86, "0 to 1.5 eV": 0.47}, "shares_at_the_fermi_level_percent": {"Pd 4d": 58, "Bi 6p": 25, "Sb 5p": 5, "Bi 6s": 1, "the rest": 11}, "states_at_the_fermi_level_per_eV_per_atom_of_its_element": {"Pd 4d": 0.71, "Bi 6s": 0.058, "Bi 6p": 1.13, "Sb 5s": 0.05, "Sb 5p": 0.98}}, "structure": {"cell": {"a": 4.086, "c": 20.455}, "sites": [["Pd", "1a", 0, 0, 0], ["Pd", "2e", 0, 0.5, 0.5], ["Pd", "2g", 0, 0, 0.1964], ["Pd", "2g", 0, 0, 0.399], ["Pd", "4i", 0, 0.5, 0.0947], ["Pd", "4i", 0, 0.5, 0.2983], ["Bi", "2h", 0.5, 0.5, 0.1974], ["Bi", "2h", 0.5, 0.5, 0.3992], ["Sb", "1c", 0.5, 0.5, 0]], "relaxed_in": "r²SCAN", "starting_structure": "a calculated one from the Alexandria database"}, "ground_state": {"method": "r²SCAN", "program": "our DFT code", "energy_above_hull_meV_per_atom": 40, "magnetic_order": "none"}, "notes_on_the_results": {"notes": ["Within 1.5 eV of the Fermi level the density of states, per eV and atom and averaged over about 0.1 eV, is highest (1.39) at the lower end of that range. Within 1.5 eV of the Fermi level it is lowest (0.19) at −0.50 eV."]}, "run_times": {"this_property": ["Our DFT code, r²SCAN single point with density of states (20 atoms, 243 k-points, 1,024-point k-mesh for the density of states): 2.1 min on 16 vCPUs (Intel Xeon)."]}}